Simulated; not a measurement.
{"formula": "PdN2", "space_group": "Pa-3", "property": "band gap", "method": {"name": "HSE06, without phonons or spin–orbit coupling, but for the values that name the coupling", "program": "dft", "known_error": "In our tests on nine compounds of Pd, Pt or Ir without moments, none an oxide, fluoride or chloride, HSE06 missed the measured gap by 0.3 eV on average, either way."}, "notes": ["HSE06's band edges were sought on its k-mesh, at points where the ground state's bands lie at or near their edges, and where its own levels pointed to a narrower gap. So a place that symmetry doesn't fix is usually taken from those bands, and is only rough.", "The change that spin–orbit coupling makes to the gap is from HSE06 made self-consistent with it.", "Coordinates of k are in the reciprocal axes of the conventional cell."], "caution": "Some of these results are doubtful; see the notes after them.", "values": {"band_gap_eV": 0.2, "gap_type": "direct", "valence_top_at": "near k = (0.36, 0.01, 0)", "conduction_bottom_at": "near k = (0.36, 0.01, 0)", "least_direct_gap_eV": 0.2, "band_gap_with_spin_orbit_eV": 0.18, "least_direct_gap_with_spin_orbit_eV": 0.18}, "structure": {"cell": {"a": 5.03}, "sites": [["Pd", "4a", 0, 0, 0], ["N", "8c", 0.4304, 0.4304, 0.4304]], "relaxed_in": "r²SCAN", "starting_structure": "a calculated one from the Materials Cloud three-dimensional crystals database, as copied in the data set Massive Atomic Diversity"}, "ground_state": {"method": "r²SCAN", "program": "dft", "energy_above_hull_meV_per_atom": 433, "band_gap_eV": 0.0, "magnetic_order": "none"}, "notes_on_the_results": {"notes": ["In so narrow a gap the coupling may have inverted the bands, which this calculation doesn't check.", "The remaining notes are on the crystal's structure and ground state.", "Another structure of this formula, one from the Materials Project in space group Immm, lies 69 meV per atom below the crystal.", "The ground state's bands, in r²SCAN, touch or overlap only slightly, and that functional can close a real gap."]}, "run_times": {"this_property": ["HSE06 single point with band energies, 4 runs (12 atoms, 108 k-points): from 16 s (bands at 13 k-points) to 33 s (bands at 14 k-points) on 16 vCPUs (AMD EPYC), summing to 88 s.", "HSE06 single point (12 atoms, 108 k-points): 15 s on 16 vCPUs (AMD EPYC).", "r²SCAN+SOC single point with band energies (12 atoms, 5×5×5 k-mesh, with a search for the band edges over many further k-points): 33 s on 16 vCPUs (AMD EPYC).", "HSE06+SOC single point with band energies, 4 runs (12 atoms, 108 k-points): from 2.6 min to 2.9 min (both of those: bands at 14 k-points) on 16 vCPUs (AMD EPYC), summing to 11 min.", "Together these used 3.6 vCPU-hours."]}}